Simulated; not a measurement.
{"formula": "CuB4O7", "space_group": "Cmcm", "property": "magnetic ground state among collinear orders", "method": {"name": "r²SCAN", "program": "dft", "known_error": "On insulators without a U in our tests, it told rightly whether a magnet has a net moment or is an antiferromagnet in 124 of 135, missed measured ordered moments by 0.4 μB on average, and gave an order to 9 of 22 that really have none."}, "notes": ["The moments are spins alone, and a site's is that within a sphere whose radius is about 0.4 of its atom's shortest bond.", "A label such as O3 counts that element's sites, in the structure's order."], "caution": "Some of these results are doubtful; see the notes after them.", "values": {"magnetic_order": "antiferromagnetic", "kind_of_order_is_decided_in_this_method": true, "net_moment_μB_per_formula_unit": 0.0, "site_moments_μB": {"Cu": [0.72, -0.72], "O3": [0.05, -0.05]}, "list_of_orders": [{"order": "the ground state's order (spins opposed in half of the Cu–Cu pairs at 3.83 Å and all at 6.30 Å)", "energy_meV_per_magnetic_atom": -11.6}, {"order": "spins opposed in half of the Cu–Cu pairs at 3.83 Å and half at 6.30 Å", "energy_meV_per_magnetic_atom": -11.6}, {"order": "spins opposed in half of the Cu–Cu pairs at 3.83 Å and none at 6.30 Å", "energy_meV_per_magnetic_atom": -11.6}, {"order": "spins opposed in all of the Cu–Cu pairs at 3.83 Å and all at 6.30 Å", "energy_meV_per_magnetic_atom": -2.8}, {"order": "parallel spins", "energy_meV_per_magnetic_atom": 0}]}, "structure": {"cell": {"a": 10.8, "b": 6.475, "c": 5.108}, "sites": [["Cu", "4c", 0, 0.2209, 0.25], ["B", "8e", 0.2031, 0, 0], ["B", "8g", 0.1139, 0.6869, 0.25], ["O", "4c", 0, 0.576, 0.25], ["O", "8g", 0.2205, 0.5226, 0.25], ["O", "16h", 0.127, 0.1834, 0.5201]], "relaxed_in": "r²SCAN", "starting_structure": "a calculated one from the Materials Project"}, "ground_state": {"method": "r²SCAN", "program": "dft", "energy_above_hull_meV_per_atom": 25}, "notes_on_the_results": {"notes": ["By their coarse meshes of k-points, the list's energies can be several meV off.", "Spins are opposed in half of the Cu–Cu pairs at 3.83 Å and in half at 4.43 Å.", "This is the lowest state found from ten collinear starts. The list's distances and energies, per Cu, are from rougher runs with fewer k-points, on the structure relaxed from parallel spins. With the full k-points, and relaxed only where that promised a gain, this state lies 11.6 meV per Cu below parallel spins. The list leaves out further states, from −2.5 up.", "Without a U, the gap in r²SCAN of a compound with moments on an open d shell can be several times too narrow."]}}